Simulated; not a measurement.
{"formula": "CoAs", "space_group": "P6_3/mmc", "property": "Bader charges", "method": {"name": "r²SCAN, with Bader's analysis of the density", "program": "our DFT code", "known_error": "In our tests on over 100 crystals, our DFT code's and VASP's mean charges of an element differed by 0.01 e in the median, and by about 0.3 e at most, in perchlorates, where our DFT code's match a calculation with all the electrons."}, "notes": ["A Bader charge is not an oxidation state: in a salt it's usually smaller, and in an alloy it also counts how the atoms share the space.", "Our own script averages the atoms' charges, and gives any maximum of the density on a bond between two like atoms of a non-metal or metalloid to those atoms.", "Electrons between the atoms, as in an electride, count as an atom's unless the density has a maximum there.", "The remaining notes are on the crystal's structure and ground state.", "r²SCAN puts the magnetic metals Cr, Fe and Co too low in energy beside many of their compounds, so one that has been made can seem unstable, most of all where that element is among its competing phases."], "caution": "The crystal's structure or ground state is in some doubt; see the notes after the results.", "values": {"mean_charges_e": {"Co": 0.18, "As": -0.18}, "mean_basin_volumes_Å3": {"Co": 10.6, "As": 16.5}}, "structure": {"cell": {"a": 3.541, "c": 4.989}, "sites": [["Co", "2a", 0, 0, 0], ["As", "2c", "1/3", "2/3", 0.25]], "relaxed_in": "r²SCAN", "starting_structure": "a calculated one from the Materials Project"}, "ground_state": {"method": "r²SCAN", "program": "our DFT code", "energy_above_hull_meV_per_atom": 43, "magnetic_order": "antiferromagnetic"}, "notes_on_the_results": {"notes": ["The remaining notes are on the crystal's structure and ground state.", "Another structure of this formula, a measured one (COD 9007662) in space group Pnma, lies 26 meV per atom below the crystal.", "DFT often gives a metal weak moments that the real one lacks, so this one's may not be real.", "In its magnetic order, a distortion strains the crystal by up to 0.2%, which is averaged out in the structure that is given."]}, "run_times": {"this_property": ["Our DFT code, r²SCAN single point with Bader charges (8 atoms, 2,600 k-points, spin-polarised): 95 s on 16 vCPUs (AMD EPYC)."]}}